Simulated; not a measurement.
{"formula": "Tl3AsPo3", "space_group": "R3m", "property": "band gap", "method": {"name": "HSE06, without phonons or spin–orbit coupling, but for the values that name the coupling", "program": "dft", "known_error": "In our tests HSE06 closed several narrow gaps, of up to 0.3 eV, and an optical one of 0.75 eV. A zero can also be false where the real crystal has a lower symmetry."}, "notes": ["The calculation keeps the crystal's symmetry, so it could miss a gap that needs orbitals or charges to order, or atoms to pair.", "The remaining notes are on the crystal's structure and ground state.", "Nearly all the compounds of Po from which the hull is built are copies of like elements' compounds, so a missing competing phase is likelier than usual."], "caution": "The crystal's structure or ground state is in some doubt; see the notes after the results.", "structure": {"cell": {"a": 10.772, "c": 7.288}, "sites": [["Tl", "9b", 0.1307, 0.8693, 0], ["As", "3a", 0, 0, 0.644], ["Po", "9b", 0.1293, 0.8707, 0.4712]], "relaxed_in": "r²SCAN+rVV10", "starting_structure": "a guess, made by putting other elements into another crystal's structure, with its cell estimated from like compounds, by learned potentials and a fit to DFT's volumes"}, "values": {"band_gap_eV": 0.0, "band_gap_with_spin_orbit_eV": 0.0}, "ground_state": {"method": "r²SCAN+rVV10", "program": "dft", "energy_above_hull_meV_per_atom": 64, "band_gap_eV": 0.0, "band_gap_with_spin_orbit_eV": 0.0, "magnetic_order": "none"}, "notes_on_the_results": {"notes": ["The bands touch, cross or nearly do, so any gap is under 0.05 eV.", "The band edges aren't followed once the gap has closed, so how far the bands overlap or have crossed is unknown.", "When HSE06 is made self-consistent with spin–orbit coupling, any gap is still under 0.05 eV.", "The remaining notes are on the crystal's structure and ground state.", "The ground state's bands, in r²SCAN+rVV10, touch or overlap only slightly, and that functional can close a real gap.", "Spin–orbit coupling takes the ground state's density of states at the Fermi level from 0.04 to 0.07 per eV per atom."]}, "run_times": {"this_property": ["HSE06 single point with band energies (7 atoms, 4×4×4 k-mesh, bands at 4 k-points): 69 s on 16 vCPUs (Intel Xeon).", "HSE06+SOC single point with band energies (7 atoms, 4×4×4 k-mesh, bands at 2 k-points): 5.2 min on 32 vCPUs (Intel Xeon).", "Together these used 3.1 vCPU-hours."]}}